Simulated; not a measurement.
{"formula": "Ag2Al2Te3Se", "space_group": "C2", "property": "point defect", "of": {"defect": "interstitial H"}, "method": {"name": "HSE06 supercell at one k-point, with the atoms held where r²SCAN+rVV10 left them after a search in PBEsol, and corrected for its size", "program": "VASP 6.6.1, with our DFT code for the band gap and the permittivities, and pydefect 0.10.1 for the correction", "known_error": "Hydrogen's levels were 0.09 eV from measured ones on average in eight semiconductors."}, "notes": ["Charges from +1 to −1 were calculated, in a supercell of 48 atoms whose images lie 11.6 Å apart. There, at one mean-value k-point, away from Γ, VASP relaxed twelve defect structures with PBEsol, and then, with r²SCAN+rVV10, the best at each charge that the defect held. A relaxation stops, often at its first step in the second functional, once it is predicted to gain under 4 meV more in the first or 8 meV in the second, and that gain is counted. One that runs out of steps may have up to 50 meV left. The size correction (after Kumagai and Oba) uses a static permittivity of 9.1 to 9.4 by axis.", "Only its likeliest places were calculated, so a lower one may have been missed. Only the nearest neighbours are listed, so longer bonds may be left out.", "The remaining notes are on the crystal's structure and ground state.", "r²SCAN+rVV10 puts Cu's and Ag's filled d levels too high, so such a compound's gap is typically 0.6 to 1.1 eV too narrow, and can close.", "With spin–orbit coupling a gap in r²SCAN+rVV10 is usually too narrow, so it needn't be nearer the real one than the gap without."], "structure": {"cell": {"a": 13.175, "b": 6.289, "c": 6.218, "beta": 117.11}, "sites": [["Ag", "4c", 0.1188, 0, 0.8582], ["Al", "4c", 0.1205, 0.4774, 0.3822], ["Te", "2a", 0, 0.7102, 0], ["Te", "4c", 0.25, 0.7346, 0.7307], ["Se", "2b", 0, 0.27, 0.5]], "relaxed_in": "r²SCAN+rVV10", "starting_structure": "a calculated one from the Open Quantum Materials Database"}, "values": {"host_band_gap_eV": 2.07, "stable_charges": [1, -1], "transition_levels": [{"charges": "+1/-1", "above_valence_band_eV": 0.86, "below_conduction_band_eV": 1.21}]}, "ground_state": {"method": "r²SCAN+rVV10", "program": "our DFT code", "energy_above_hull_meV_per_atom": 15, "magnetic_order": "none"}, "notes_on_the_results": {"notes": ["VASP then ran HSE06 on three of the defect's structures and on the perfect cell, with the atoms held. Those are the states that were stable in r²SCAN or might become so, and the hybrid hasn't tested any other charge. The valence-band top is the perfect cell's highest level, moved by r²SCAN's step from its k-point to the true top, and the gap of 2.1 eV is HSE06's by our DFT code. These values leave out spin–orbit coupling, which narrows the ground state's gap by 0.13 eV.", "As the Fermi level rises through the gap, the defect's charge goes from +1 to −1. (+1/−1) lies 0.86 eV above the valence-band top and 1.21 eV below the conduction-band bottom. It takes more than one electron at once (negative U), and there the charge 0 lies 0.80 eV higher by a hydrogen-like estimate.", "Counting from the valence-band top, the study from r²SCAN+rVV10's energies, in the same gap, has (+1/−1) at 0.81 eV.", "At a charge of +1, it has 1 Te at 1.74 Å and 1 Ag at 1.97 Å. At a charge of −1, it has 2 Al at 1.77 Å."]}, "run_times": {"this_property": ["Our DFT code, r²SCAN single point, 2 runs (8 atoms): 12 s (48 k-points) and 15 s (180 k-points) on 4 vCPUs (AMD EPYC).", "Our DFT code, r²SCAN single point with band energies, 3 runs (8 atoms): from 7 s (48 k-points, bands at 5 k-points) to 23 s (75 k-points, bands at 4 k-points) on 4 vCPUs, summing to 46 s.", "Our DFT code, HSE06 single point with band energies (8 atoms, 50 k-points, bands at 3 k-points): 1.7 min on 16 vCPUs (AMD EPYC).", "Our DFT code, r²SCAN DFPT Γ-point phonons, permittivity and Born charges with their ground state (8 atoms, 72 k-points, 6×6×6 k-mesh for the density and further k-points of its own for the field's response): 6 s on one H100 GPU.", "pydefect, finite-size charge corrections, 14 runs: 2 to 3 s each on 4 vCPUs, summing to 31 s.", "Its runs, timed or not, include those on the perfect crystal, and the semilocal search for the defect's structures."]}}